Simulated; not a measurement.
{"formula": "CoPt5", "space_group": "C2/m", "property": "Bader charges", "method": {"name": "r²SCAN, with Bader's analysis of the density", "program": "our DFT code", "known_error": "In our tests on over 100 crystals, our DFT code's and VASP's mean charges of an element differed by 0.01 e in the median, and by about 0.3 e at most, in perchlorates, where our DFT code's match a calculation with all the electrons."}, "notes": ["Sites are numbered by element in the order of the structure's list, and are given only where an element's atoms differ by 0.05 e or more.", "A Bader charge is not an oxidation state: in a salt it's usually smaller, and in an alloy it also counts how the atoms share the space.", "Our own script averages the atoms' charges, and gives any maximum of the density on a bond between two like atoms of a non-metal or metalloid to those atoms.", "Electrons between the atoms, as in an electride, count as an atom's unless the density has a maximum there.", "The values leave out spin–orbit coupling.", "The remaining notes are on the crystal's structure and ground state.", "r²SCAN puts the magnetic metals Cr, Fe and Co too low in energy beside many of their compounds, so one that has been made can seem unstable, most of all where that element is among its competing phases.", "r²SCAN can give a metal moments that are too large, or that the real one lacks, and can choose the wrong order."], "values": {"mean_charges_e": {"Co": 0.73, "Pt": -0.15}, "charges_of_unlike_sites_e": {"Pt1": -0.09, "Pt2": -0.15, "Pt3": -0.17}, "mean_basin_volumes_Å3": {"Co": 10.0, "Pt": 15.8}}, "structure": {"cell": {"a": 12.019, "b": 2.758, "c": 5.509, "beta": 103.44}, "sites": [["Co", "2a", 0, 0, 0], ["Pt", "2c", 0, 0, 0.5], ["Pt", "4i", 0.3357, 0, 0.1648], ["Pt", "4i", 0.3397, 0, 0.6752]], "relaxed_in": "r²SCAN", "starting_structure": "a calculated one from the Alexandria database"}, "ground_state": {"method": "r²SCAN", "program": "our DFT code", "energy_above_hull_meV_per_atom": 12, "magnetic_order": "ferromagnetic"}, "run_times": {"this_property": ["Our DFT code, r²SCAN single point with Bader charges (6 atoms, 972 k-points, spin-polarised): 24 s on 16 vCPUs (Intel Xeon)."]}}